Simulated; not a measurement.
{"formula": "Na4NpO4(OH)3·2H2O", "space_group": "P-1", "property": "orbital make-up of the electronic states", "method": {"name": "r²SCAN, with Löwdin's projections of the states", "program": "our DFT code", "known_error": "In our tests on 61 crystals, our DFT code and VASP agreed within 0.05 eV on a centre and 1 point on a share nine times in ten, but another choice of orbitals often changes a share by 10 to 60% of itself, and typically moves a centre by 0.1 eV, or by 0.3 for an early metal's d and 0.7 for a metal's p."}, "notes": ["Our DFT code projects the states on free atoms' orbitals, made orthogonal by Löwdin's method, and our own script averages over energy, so counts and shares are approximate.", "A shell's centre is the mean energy of the middle 80% of its filled states, over all its element's atoms, and its marks are the means around their 10% and 90% points. Its count includes its share of the bonds, so a formally empty shell has one too.", "What a shell has below the lowest energy that is counted, as in the 2s bands of N, O and F, is left out, so its count can be short.", "Energies are from the valence-band top, and states are counted down to −12 eV. A shell may have gaps between its marks, so its centre is a mean and needn't be a level. Weight in a distant band can pull a mark far out, and the centre too.", "In reality the 5f states of Np are much changed by spin–orbit coupling and by correlation, which are left out, so their figures are only a rough guide.", "The shares of the highest filled and the lowest empty state are means over any states that are degenerate with them. Those within 0.3 eV can differ, since a flatter band nearby can outweigh that state.", "The rest of the states lies in shells that aren't named, such as most elements' outer s, or in no orbital, as between the atoms. Most metals' empty p shells aren't projected on, so their neighbours' counts and shares take in part of that weight.", "The d shell of Np is wide enough to take in part of the neighbours' states, so its weight in the filled states can be too high.", "The remaining notes are on the crystal's structure and ground state.", "Where empty 5f levels set the gap, that in r²SCAN can be far narrower than a hybrid functional's, and we haven't tested it against measurement.", "With spin–orbit coupling a gap in r²SCAN is usually too narrow, so it needn't be nearer the real one than the gap without."], "values": {"filled_shells": {"Np 6d": {"electrons_per_atom": 1.8, "centre_eV": -3.07, "lower_mark_eV": -4.6, "upper_mark_eV": -2.1}, "Np 5f": {"electrons_per_atom": 3.6, "centre_eV": -1.68, "lower_mark_eV": -2.8, "upper_mark_eV": -0.2}, "O 2p": {"electrons_per_atom": 4.8, "centre_eV": -2.13, "lower_mark_eV": -5.2, "upper_mark_eV": -0.3}, "H 1s": {"electrons_per_atom": 0.3, "centre_eV": -5.73, "lower_mark_eV": -6.9, "upper_mark_eV": -3.5}}, "shares_within_0.3_eV_of_the_valence_band_top_percent": {"O 2p": 83, "Np 5f": 12, "the rest": 5}, "shares_within_0.3_eV_of_the_conduction_band_bottom_percent": {"Np 5f": 100}, "shares_of_the_highest_filled_state_percent": {"O 2p": 81, "Np 5f": 13, "the rest": 5}, "shares_of_the_lowest_empty_state_percent": {"Np 5f": 100}}, "structure": {"cell": {"a": 5.928, "b": 8.036, "c": 10.856, "alpha": 104.14, "beta": 101.1, "gamma": 106.84}, "sites": [["Na", "2i", 0.0256, 0.2208, 0.0933], ["Na", "2i", 0.1124, 0.3536, 0.4235], ["Na", "2i", 0.2895, 0.0331, 0.5843], ["Na", "2i", 0.4461, 0.1589, 0.9243], ["Np", "2i", 0.1353, 0.9136, 0.2485], ["O", "2i", 0.0178, 0.1984, 0.5958], ["O", "2i", 0.0779, 0.9469, 0.7473], ["O", "2i", 0.1112, 0.2741, 0.8964], ["O", "2i", 0.25, 0.5791, 0.6367], ["O", "2i", 0.2561, 0.6343, 0.8827], ["O", "2i", 0.2905, 0.0361, 0.0924], ["O", "2i", 0.3181, 0.4511, 0.2787], ["O", "2i", 0.3533, 0.7806, 0.24], ["O", "2i", 0.3794, 0.1035, 0.3929], ["H", "2i", 0.093, 0.331, 0.629], ["H", "2i", 0.2087, 0.5119, 0.8916], ["H", "2i", 0.2528, 0.6142, 0.7858], ["H", "2i", 0.3517, 0.6859, 0.6213], ["H", "2i", 0.3308, 0.5694, 0.266], ["H", "2i", 0.428, 0.1472, 0.1441], ["H", "2i", 0.4904, 0.4546, 0.3095]], "relaxed_in": "r²SCAN", "starting_structure": "a measured one from the Crystallography Open Database"}, "ground_state": {"method": "r²SCAN", "program": "our DFT code", "energy_above_hull_meV_per_atom": 1, "magnetic_order": "none"}, "run_times": {"this_property": ["Our DFT code, r²SCAN single point with density of states (42 atoms, 60 k-points, 480-point k-mesh for the density of states): 2.1 min on 16 vCPUs (AMD EPYC)."]}}